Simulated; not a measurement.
{"formula": "WO2F2", "space_group": "Cmcm", "property": "phonon spectrum", "method": {"name": "harmonic phonons by finite displacements in r²SCAN+rVV10", "program": "The DFT code for the forces and phonopy 4.13 for the interpolation, with our own scripts for the force constants and sums", "known_error": "In our tests of r²SCAN on insulators without moments, the highest optical frequency at Γ, without any longitudinal shift, was typically 1.3% from the measured one (91 crystals) and the entropy at 298 K 1.2% (62), with nine in ten within about 6 and 4%, but one soft polar mode was 30% too low."}, "notes": ["The force constants are from frozen waves at 10 distinct wavevectors, on a superlattice that is at least 10 Å across.", "The LO–TO splitting is from Born charges and ε∞ found by perturbation theory with r²SCAN.", "The optical frequencies at Γ are without the shift of the longitudinal modes.", "The sums over the modes are given whether or not the crystal survives to each temperature, and leave out anharmonicity and thermal expansion.", "An instability between the calculated wavevectors could be missed, as could a weak one to a uniform strain.", "The Debye temperature is that of a Debye spectrum with the same mean frequency, and can lie far from the usual one, which rests on the sound waves.", "The dispersion's lines are in the reciprocal axes of the conventional cell, and run from Γ up to the wave that doubles the primitive cell. A point with * is interpolated, which is least sure for the lowest branches, and can make a real mode imaginary. At ζ = 0 the longitudinal modes have their shift for that direction.", "Wavevectors q are in the reciprocal axes of the conventional cell.", "The values leave out spin–orbit coupling.", "The remaining notes are on the crystal's structure and ground state.", "In a wide-gap oxide of Ti, V, Nb, Ta, Mo or W, the gap in r²SCAN+rVV10 is typically 0 to 15% below the measured edge of absorption, by our tests.", "With spin–orbit coupling a gap in r²SCAN+rVV10 is usually too narrow, so it needn't be nearer the real one than the gap without."], "caution": "Some of these results are doubtful; see the notes after them.", "structure": {"cell": {"a": 5.44, "b": 5.481, "c": 8.343}, "sites": [["W", "4c", 0, 0.1834, 0.25], ["O", "8g", 0.2485, 0.9797, 0.25], ["F", "8f", 0, 0.2532, 0.0323]], "relaxed_in": "r²SCAN+rVV10", "starting_structure": "a calculated one from the Materials Project"}, "values": {"has_imaginary_modes": false, "highest_frequency_cm-1": 1076, "optical_frequencies_at_gamma_cm-1": [55, 56, 65, 188, 208, 211, 213, 226, 251, 263, 264, 289, 292, 299, 306, 326, 326, 361, 384, 635, 673, 693, 705, 744, 744, 833, 834], "highest_longitudinal_frequency_at_gamma_cm-1": 1005, "frequencies_at_zone_boundary_cm-1": {"q = (0, 0, 1/2)": [38, 38, 40, 40, 47, 47, 195, 195, 209, 209, 249, 249, 257, 257, 290, 290, 303, 303, 326, 326, 387, 387, 680, 680, 722, 722, 744, 744, 834, 834], "q = (1, 0, 0)": [66, 71, 78, 85, 114, 129, 137, 144, 170, 188, 202, 226, 229, 257, 261, 287, 373, 378, 393, 399, 435, 436, 654, 654, 659, 662, 903, 904, 1075, 1076], "q = (1, 0, 1/2)": [67, 67, 96, 96, 106, 106, 132, 132, 194, 194, 215, 215, 241, 241, 268, 268, 384, 384, 390, 390, 435, 435, 654, 654, 660, 660, 903, 903, 1075, 1075], "q = (1/2, 1/2, 0)": [77, 81, 82, 84, 113, 121, 199, 200, 211, 213, 225, 237, 239, 239, 317, 333, 334, 336, 361, 373, 385, 390, 653, 657, 662, 674, 786, 787, 1034, 1042], "q = (1/2, 1/2, 1/2)": [80, 80, 82, 82, 118, 118, 200, 200, 213, 213, 228, 228, 239, 239, 322, 322, 338, 338, 364, 364, 390, 390, 654, 654, 671, 671, 787, 787, 1037, 1037]}, "dispersion_cm-1": {"(ζ, 0, 0)": {"ζ = 0": [0, 0, 0, 56, 56, 65, 200, 208, 211, 213, 226, 251, 263, 264, 289, 292, 306, 326, 326, 345, 361, 384, 635, 673, 693, 705, 744, 833, 834, 1005], "ζ = 1/2": [59, 68, 129, 135, 136, 140, 150, 174, 199, 201, 201, 220, 221, 264, 266, 279, 346, 364, 371, 385, 388, 389, 644, 658, 664, 677, 871, 875, 1010, 1043], "ζ = 1": [66, 71, 78, 85, 114, 129, 137, 144, 170, 188, 202, 226, 229, 257, 261, 287, 373, 378, 393, 399, 435, 436, 654, 654, 659, 662, 903, 904, 1075, 1076]}, "(0, ζ, 0)": {"ζ = 0": [0, 0, 0, 56, 56, 65, 188, 211, 213, 226, 234, 251, 263, 264, 289, 292, 299, 306, 326, 361, 374, 384, 635, 673, 699, 705, 744, 744, 833, 1004], "ζ = 1/2": [55, 70, 100, 108, 141, 165, 171, 176, 182, 191, 202, 210, 230, 251, 264, 272, 343, 362, 372, 390, 395, 406, 644, 652, 677, 678, 839, 840, 1014, 1043], "ζ = 1": [66, 71, 78, 85, 114, 129, 137, 144, 170, 188, 202, 226, 229, 257, 261, 287, 373, 378, 393, 399, 435, 436, 654, 654, 659, 662, 903, 904, 1075, 1076]}, "(0, 0, ζ)": {"ζ = 0": [0, 0, 0, 56, 56, 65, 188, 208, 212, 213, 226, 251, 263, 264, 289, 292, 299, 306, 326, 326, 384, 389, 673, 693, 705, 732, 744, 744, 833, 834], "ζ = 1/4*": [21, 21, 24, 51, 52, 60, 190, 205, 208, 211, 236, 253, 259, 261, 289, 291, 300, 305, 326, 326, 385, 389, 675, 687, 712, 730, 744, 744, 833, 834], "ζ = 1/2": [38, 38, 40, 40, 47, 47, 195, 195, 209, 209, 249, 249, 257, 257, 290, 290, 303, 303, 326, 326, 387, 387, 680, 680, 722, 722, 744, 744, 834, 834]}}, "density_of_states": {"bin_width_cm-1": 100, "percent_of_modes": [11, 18, 22, 20, 2, 0, 13, 2, 5, 1, 5]}, "mean_frequency_cm-1": 380, "mean_frequency_by_element_cm-1": {"W": 206, "O": 496, "F": 352}, "debye_temperature_of_the_mean_frequency_K": 730, "widest_gap_cm-1": 199, "branch_groups": [{"branches": 22, "range_cm-1": [0, 436], "kinetic_energy_percent": {"F": 38, "O": 37, "W": 25}}, {"branches": 4, "range_cm-1": [635, 732], "kinetic_energy_percent": {"F": 89}}, {"branches": 4, "range_cm-1": [744, 1076], "kinetic_energy_percent": {"O": 93}}], "zero_point_energy_meV_per_atom": 70.7, "vibrational_free_energy_meV_per_atom": {"50 K": 70, "100 K": 69, "200 K": 58, "298 K": 40, "600 K": -50, "1000 K": -224}, "vibrational_entropy_J_per_K_mol_atoms": {"50 K": 1.8, "100 K": 5.9, "200 K": 14.2, "298 K": 20.9, "600 K": 35.5, "1000 K": 47.5}, "isochoric_heat_capacity_J_per_K_mol_atoms": {"50 K": 3.5, "100 K": 8.7, "200 K": 15.2, "298 K": 18.6, "600 K": 22.7, "1000 K": 24.0}, "isochoric_specific_heat_at_298_K_J_per_g_K": 0.366, "mean_on_site_force_constant_N_per_m": {"W": 894, "O": 321, "F": 193}, "rms_displacement_along_one_axis_at_298_K_Å": {"W": 0.07, "O": 0.101, "F": 0.11}, "rms_displacement_along_one_axis_at_0_K_Å": {"W": 0.028, "O": 0.059, "F": 0.062}, "rms_displacement_by_axis_at_298_K_Å": {"W": {"a": 0.06, "b": 0.06, "c": 0.088}, "O": {"a": 0.087, "b": 0.089, "c": 0.123}, "F": {"a": 0.117, "b": 0.117, "c": 0.094}}}, "ground_state": {"method": "r²SCAN+rVV10", "program": "dft", "energy_above_hull_meV_per_atom": 0, "magnetic_order": "none"}, "notes_on_the_results": {"notes": ["The zone's boundary is listed only where a wave doubles the cell. The softest mode there has 76% of its kinetic energy on W, 13% on O and 12% on F, and moves the atoms mostly along b.", "The displacements are rough, since they rest on long waves that slide layers, chains or molecules past one another."]}, "run_times": {"this_property": ["r²SCAN+rVV10 single point, 11 runs (10 atoms, 128 k-points): 10 to 17 s each on 4 vCPUs (AMD EPYC), summing to 2.8 min.", "r²SCAN+rVV10 single point, 51 runs: from 7 s (20 atoms, 64 k-points) to 23 s (40 atoms, 32 k-points) on 16 vCPUs (AMD EPYC), summing to 11 min.", "r²SCAN DFPT permittivity and Born charges with their ground state (10 atoms, 72 k-points, further k-points of its own for the field's response): 16 s on 16 vCPUs (AMD EPYC).", "phonopy, phonon spectrum and thermal properties from given force constants (10 atoms): 3 s on 4 vCPUs (AMD EPYC).", "phonopy, phonon density of states from given force constants (10 atoms): 3 s on 4 vCPUs (AMD EPYC).", "phonopy, phonon dispersion from given force constants (10 atoms): 2 s on 4 vCPUs (AMD EPYC).", "Together these used 3.3 vCPU-hours."]}}